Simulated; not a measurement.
{"formula": "YMgIr4", "space_group": "F-43m", "property": "orbital make-up of the electronic states", "method": {"name": "r²SCAN, with Löwdin's projections of the states", "program": "our DFT code", "known_error": "In our tests on 61 crystals, our DFT code and VASP agreed within 0.05 eV on a centre and 1 point on a share nine times in ten, but another choice of orbitals often changes a share by 10 to 60% of itself, and typically moves a centre by 0.1 eV, or by 0.3 for an early metal's d and 0.7 for a metal's p."}, "notes": ["Our DFT code projects the states on free atoms' orbitals, made orthogonal by Löwdin's method, and our own script averages over energy, so counts and shares are approximate.", "A shell's centre is the mean energy of the middle 80% of its filled states, over all its element's atoms, and its marks are the means around their 10% and 90% points. Its count includes its share of the bonds, so a formally empty shell has one too.", "Energies are from the Fermi level, and states are counted down to −12 eV, or −17 for Y 4d. A shell may have gaps between its marks, so its centre is a mean and needn't be a level. Weight in a distant band can pull a mark far out, and the centre too.", "Densities of states are of both spins, and are converged to about 5%, except beside narrow peaks and in dips. Those at the Fermi level are averaged over about 0.1 eV, so beside a steep edge they take in its tail.", "The rest of the states lies in shells that aren't named, such as most elements' outer s, or in no orbital, as between the atoms. Most metals' empty p shells aren't projected on, so their neighbours' counts and shares take in part of that weight.", "The d shell of Y is wide enough to take in part of the neighbours' states, so its weight in the filled states and at the Fermi level can be too high.", "These states are calculated without spin–orbit coupling, which would split Ir 5d."], "structure": {"cell": {"a": 7.435}, "sites": [["Y", "4a", 0, 0, 0], ["Mg", "4c", 0.25, 0.25, 0.25], ["Ir", "16e", 0.6246, 0.6246, 0.6246]], "relaxed_in": "r²SCAN", "starting_structure": "a calculated one from the Alexandria database"}, "values": {"filled_shells": {"Y 4d": {"electrons_per_atom": 2.3, "centre_eV": -3.02, "lower_mark_eV": -5.7, "upper_mark_eV": -0.9}, "Ir 5d": {"electrons_per_atom": 8.0, "centre_eV": -3.07, "lower_mark_eV": -5.5, "upper_mark_eV": -0.6}}, "states_at_the_fermi_level_per_eV_per_atom": 0.88, "mean_states_per_eV_per_atom_in_ranges_from_the_fermi_level": {"−1.5 to 0 eV": 1.01, "−0.3 to 0 eV": 0.96, "0 to 0.3 eV": 0.7, "0 to 1.5 eV": 0.59}, "shares_at_the_fermi_level_percent": {"Ir 5d": 87, "Y 4d": 7, "the rest": 6}, "states_at_the_fermi_level_per_eV_per_atom_of_its_element": {"Y 4d": 0.37, "Ir 5d": 1.14}}, "ground_state": {"method": "r²SCAN", "program": "our DFT code", "energy_above_hull_meV_per_atom": 16, "magnetic_order": "none"}, "notes_on_the_results": {"notes": ["Within 1.5 eV of the Fermi level the density of states, per eV and atom and averaged over about 0.1 eV, is highest (1.60) at −0.75 eV. It stays above half of that from −1.28 to −0.48 eV. Within 1.5 eV of the Fermi level it is lowest (0.32) at +0.35 eV."]}, "run_times": {"this_property": ["Our DFT code, r²SCAN single point with density of states (6 atoms, 8×8×8 k-mesh, 15×15×15 k-mesh for the density of states): 26 s on 4 vCPUs (AMD EPYC)."]}}